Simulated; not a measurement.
{"formula": "TmNi4B", "space_group": "P6/mmm", "property": "optical response and colour of a metal", "method": {"name": "r²SCAN", "program": "our DFT code", "known_error": "In our tests on 21 metals, its reflectance near 633 nm missed the measured one by 4 percentage points in the median, but by 19 to 28 in copper, TiN and AuAl₂, and in an earlier test by 38 in VN."}, "notes": ["The spectrum is that of independent particles, without local fields or spin–orbit coupling. The free electrons' damping isn't calculated, but taken as 0.1 eV. The transitions between bands are smeared by 0.1 eV, and their lifetimes, which would smooth peaks and dips, are left out.", "A reflectance is a flat surface's at normal incidence, and the colour is that of its mirror reflection in daylight. They and ε are means over polarisations. The film is free-standing and has that mean ε, and the sunlight is AM1.5G. The sphere is far smaller than the wavelength, and a value for a range is a mean over photon energy.", "The 4f electrons of Tm are held in the core, so every transition from or to them is missing.", "The lowest plasmon is taken as the first energy at which ε₁ rises through zero with an ε₂ under 2, or under 5 if that zero is sharp. The strongest peak of energy loss can lie far higher. Over 8 eV ε₁ often grazes zero, so the plasmon can be many eV wide, and another zero could have counted. Its energy hasn't been tested against measurement.", "The remaining notes are on the crystal's structure and ground state.", "Tm is calculated as trivalent, with its 4f electrons held in the core, so their moment and levels are left out. Its PAW file is pslibrary's, regenerated with an added f projector that was set by agreement with VASP."], "structure": {"cell": {"a": 4.892, "c": 6.875}, "sites": [["Tm", "1a", 0, 0, 0], ["Tm", "1b", 0, 0, 0.5], ["Ni", "2c", "1/3", "2/3", 0], ["Ni", "6i", 0.5, 0, 0.2909], ["B", "2d", "1/3", "2/3", 0.5]], "relaxed_in": "r²SCAN", "starting_structure": "a measured one from the Crystallography Open Database"}, "values": {"unscreened_plasma_energy_of_free_electrons_eV": 3.77, "least_unscreened_plasma_energy_over_polarisations_eV": 2.97, "polarisation_of_plasmon_and_onset": "along c", "lowest_plasmon_eV": 14.99, "interband_onset_eV": null, "reflectance_percent": {"450 nm": 59, "550 nm": 62, "633 nm": 62, "650 nm": 62}, "permittivity_at_633_nm": {"ε1": -5.4, "ε2": 26}, "interband_ε2": {"0.5 eV": 81, "0.75 eV": 64, "1 eV": 46, "1.25 eV": 31, "1.5 eV": 27, "2 eV": 25, "3 eV": 11, "5 eV": 8.1}, "plasmonic_quality_−ε1/ε2_at_633_nm": 0.2, "colour_CIELAB": {"L*": 83, "a*": 0, "b*": 2, "C*": 2}, "sunlight_absorbed_by_an_opaque_piece_percent": 36, "daylight_through_a_10_nm_film_percent": 20, "width_of_hyperbolic_range_eV": 0.0, "absorption_of_a_small_sphere_in_water_um2_per_um3": {"400 to 700 nm": 16, "700 to 1350 nm": 4.5}, "mean_interband_ε2_from_800_to_2500_nm": 46}, "ground_state": {"method": "r²SCAN", "program": "our DFT code", "energy_above_hull_meV_per_atom": 0, "magnetic_order_without_4f_moments": "none"}, "notes_on_the_results": {"notes": ["The free electrons' plasma energy is 3.77 eV (3.0 across c and 5.0 along c). The plasmon is given for light polarised along c, where the crystal conducts best. That polarisation's ε₁ first rises through zero at 8.69 eV, but with an ε₂ of 2.1 that is too damped to count as a plasmon. With such a loss a zero counts only if its width is under a fifth of its energy, and this one's width is 1.82 eV. The lowest zero that is sharp, or has little loss, is the plasmon at 14.99 eV.", "For light polarised along c, the ε₂ of the transitions between bands is already over 1 at 0.3 eV, the lowest energy that is looked at, so no onset is given. A clear window, in which it stays under 1 just above the plasmon, is looked for only where the plasmon lies under 5 eV.", "At 633 nm, depending on the polarisation, it reflects 60% across c and 67% along c, a contrast of 7 points.", "The absorption of a small sphere of it in water has no strong, clear peak between 0.5 and 5 eV, but rises to 64 μm² per μm³ by 5 eV. The sphere's plasmon needs ε₁ near −3.5 and a small ε₂.", "From 4.19 eV to 4.74 eV, ε₁ is negative for one polarisation and positive for another, and that is the widest of several such stretches. But to count as hyperbolic it has to be larger in size than ε₂ in both, and no such range is 0.05 eV wide. Within that stretch it comes nearest at 4.40 eV, where ε is 0.66 + 7.4i across c and −3.0 + 7.2i along c."]}, "run_times": {"this_property": ["Our DFT code, r²SCAN single point with independent-particle optics (12 atoms, 567 k-points, 97 empty bands): 41 min on 4 vCPUs (AMD EPYC)."]}}